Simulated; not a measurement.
{"formula": "Cs3UF8", "space_group": "P6_3mc", "property": "band gap", "method": {"name": "HSE06, without phonons or spin–orbit coupling", "program": "dft", "known_error": "We have no test on such magnets, and in our tests on four magnetic dioxides of actinides HSE06 missed the measured gap by 0.3 eV on average."}, "notes": ["The least direct gap is taken within one spin.", "Spin–orbit coupling, which is left out, splits a partly filled f shell, and may change this gap markedly.", "The remaining notes are on the crystal's structure and ground state.", "The ground state's moments on uranium are the spins alone, without the orbital moments that spin–orbit coupling brings. The real moments on uranium, and their order, may be quite different, or they may vanish.", "r²SCAN+U can choose the wrong magnetic order, or give one to a crystal that really has none."], "caution": "The crystal's structure or ground state is in some doubt; see the notes after the results.", "structure": {"cell": {"a": 9.142, "c": 7.067}, "sites": [["Cs", "6c", 0.1557, 0.8443, 0], ["U", "2b", "1/3", "2/3", 0.503], ["F", "2a", 0, 0, 0.2409], ["F", "2b", "1/3", "2/3", 0.1889], ["F", "6c", 0.204, 0.796, 0.4143], ["F", "6c", 0.4389, 0.5611, 0.6879]], "relaxed_in": "r²SCAN+U (U = 1 eV on uranium)", "starting_structure": "a guess, made by putting other elements into another crystal's structure, and relaxing or resizing it with learned potentials"}, "values": {"band_gap_eV": 3.81, "gap_type": "indirect, but nearly direct", "valence_top_at": "Γ", "conduction_bottom_at": "H", "least_direct_gap_eV": 3.82, "least_direct_gap_at": "M", "band_gap_with_spin_orbit_eV": null, "sizes_of_the_largest_moments_within_atomic_spheres_μB": {"U": 0.86}}, "ground_state": {"method": "r²SCAN+U", "program": "dft", "energy_above_hull_meV_per_atom": 0, "band_gap_eV": 2.25, "band_gap_with_spin_orbit_eV": 1.91, "magnetic_order": "ferromagnetic", "kind_of_order_is_decided_in_this_method": false}, "notes_on_the_results": {"notes": ["Both edges belong to the majority spin.", "HSE06 with spin–orbit coupling isn't set up here for magnets. The change that the coupling makes in r²SCAN+U would leave a gap of 3.47 eV, but what it does to this partly filled shell there needn't hold in HSE06.", "The remaining notes are on the crystal's structure and ground state.", "The magnetic order is undecided, since the lowest states are too close to rank with confidence."]}, "run_times": {"this_property": ["HSE06 single point with band energies (24 atoms, 3×3×3 k-mesh, bands at 4 k-points, spin-polarised): 6.8 min on 16 vCPUs (Intel Xeon).", "HSE06 single point with band energies (24 atoms, 3×3×3 k-mesh, bands at 4 k-points, spin-polarised): 4.6 min on 32 vCPUs (Intel Xeon).", "PBEsol+U single point, 2 runs (24 atoms, 2×2×2 k-mesh, spin-polarised): 14 to 17 s each on 4 vCPUs (Intel Xeon).", "PBEsol+U search for the lowest filling of the orbitals (24 atoms, 2×2×2 k-mesh, spin-polarised, light settings): 80 s on 4 vCPUs (Intel Xeon).", "Together these used 4.4 vCPU-hours."]}}